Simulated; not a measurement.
{"formula": "BaGaSnH", "space_group": "P3m1", "property": "point defect", "of": {"defect": "Si on Ga's site"}, "method": {"name": "HSE06 supercell at one k-point, with the atoms held where r²SCAN left them after a search in PBEsol, and corrected for its size", "program": "VASP 6.6.1, with our DFT code for the band gap and the permittivities, and pydefect 0.10.1 for the correction"}, "notes": ["Only the nearest neighbours are listed, so longer bonds may be left out.", "A shallow level's depth isn't the hybrid's own, since the model takes its mass and permittivity from the study in r²SCAN.", "The remaining notes are on the crystal's structure and ground state.", "With spin–orbit coupling a gap in r²SCAN is usually too narrow, so it needn't be nearer the real one than the gap without."], "caution": "Some of these results are doubtful; see the notes after them.", "structure": {"cell": {"a": 4.561, "c": 5.387}, "sites": [["Ba", "1a", 0, 0, 0], ["Ga", "1b", "1/3", "2/3", 0.4172], ["Sn", "1c", "2/3", "1/3", 0.5419], ["H", "1b", "1/3", "2/3", 0.0985]], "relaxed_in": "r²SCAN", "starting_structure": "a calculated one from the Materials Project"}, "values": {"host_band_gap_eV": 0.82, "stable_charges": [1, 0], "transition_levels": [{"charges": "+1/0", "above_valence_band_eV": 0.82, "below_conduction_band_eV": 0.0, "kind": "shallow donor"}]}, "ground_state": {"method": "r²SCAN", "program": "our DFT code", "energy_above_hull_meV_per_atom": 0, "magnetic_order": "none"}, "notes_on_the_results": {"notes": ["Charges from +1 to −1 were calculated, in a supercell of 48 atoms whose images lie 10.6 Å apart. There, at one mean-value k-point, away from Γ, VASP relaxed eleven defect structures with PBEsol, and then, with r²SCAN, the best at each charge that the defect held. A relaxation stops, often at its first step in the second functional, once it is predicted to gain under 4 meV more in the first or 8 meV in the second, and that gain is counted. One that runs out of steps may have up to 50 meV left. The size correction (after Kumagai and Oba) uses a static permittivity of 16 to 22 by axis. Across a direct gap of only 0.55 eV that permittivity may be too large, and so the correction too small.", "VASP then ran HSE06 on three of the defect's structures and on the perfect cell, with the atoms held. Those are the states that were stable in r²SCAN or might become so, and the hybrid hasn't tested any other charge. The valence-band top is the perfect cell's highest level, moved by r²SCAN's step from its k-point to the true top, and the gap of 0.8 eV is HSE06's by our DFT code. These values leave out spin–orbit coupling, which narrows the ground state's gap by 0.13 eV.", "As the Fermi level rises through the gap, the defect's charge goes from +1 to 0. (+1/0) is shallow: no deeper state of its electron was found, and a hydrogen-like model with a calculated band mass of 0.074 free-electron masses binds it by under 0.01 eV. No negative state was found to be stable in the gap (though the crossing (+1/−1) lies only 0.14 eV inside the conduction band).", "Counting from the valence-band top, the study from r²SCAN's energies, in the same gap, has (+1/0) shallow, under 0.01 eV from the conduction-band bottom by a hydrogen-like model.", "At a charge of +1, it has 1 H at 1.56 Å, where Ga had 1 H at 1.72 Å.", "In HSE06 some of the charge is in a band at a charge of 0, so that state is left out.", "These further numbers aren't settled. A state at a charge of 0 isn't counted, since some of the charge is in a band. If it is counted, then by HSE06's own states, at +1, 0 and −1, (+1/0) lies 0.21 eV inside the conduction band. The energy of so spread an electron depends on the cell. At its one k-point, the perfect crystal's lowest empty level lies 0.54 eV above the conduction-band bottom, and the electron gains up to 0.11 eV by exchange with itself.", "The remaining notes are on the crystal's structure and ground state.", "At its size, the gap in r²SCAN is typically 20 to 40% too narrow, by our tests, and can be under half the real one."], "on_the_method": {"known_error": "Twenty donors' levels were 0.13 eV from measured ones on average, but the eight deeper than 0.1 eV were 0.3 off and the worst 1.2."}}, "run_times": {"this_property": ["Our DFT code, r²SCAN single point (4 atoms, 5×5×5 k-mesh): 6 s on 4 vCPUs (Intel Xeon).", "Our DFT code, HSE06 single point (4 atoms, 144 k-points): 18 s on 16 vCPUs (Intel Xeon).", "Our DFT code, r²SCAN single point with band energies (4 atoms, 243 k-points, bands at 4 k-points): 8 s on 4 vCPUs (Intel Xeon).", "Our DFT code, r²SCAN DFPT Γ-point phonons, permittivity and Born charges with their ground state (4 atoms, 448 k-points, 1,183-point k-mesh for the density and further k-points of its own for the field's response): 34 s on 16 vCPUs (AMD EPYC).", "pydefect, finite-size charge corrections, 12 runs: 2 to 3 s each on 4 vCPUs, summing to 28 s.", "Its runs, timed or not, include those on the perfect crystal, and the semilocal search for the defect's structures."]}}